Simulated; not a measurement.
{"formula": "K3Ce3ZrS8", "space_group": "R-3m", "property": "band gap", "method": {"name": "HSE06, without phonons or spin–orbit coupling", "program": "dft", "known_error": "We have no test on such magnets, and in our tests on 44 magnetic insulators of 3d metals HSE06 missed the measured gap by 0.7 eV on average."}, "notes": ["Coordinates of k are in the reciprocal axes of the conventional cell.", "The remaining notes are on the crystal's structure and ground state.", "r²SCAN leaves the 4f electron of trivalent Ce at the Fermi level, which can make an insulator a metal. A partly filled 4f shell has several states in r²SCAN, and a calculation can end in one that is up to 0.1 eV per atom above the lowest.", "r²SCAN+rVV10 can choose the wrong magnetic order, or give one to a crystal that really has none."], "caution": "The crystal's structure or ground state is in some doubt; see the notes after the results.", "structure": {"cell": {"a": 8.213, "c": 22.044}, "sites": [["K", "9d", 0.5, 0, 0.5], ["Ce", "9e", 0.5, 0, 0], ["Zr", "3a", 0, 0, 0], ["S", "6c", 0, 0, 0.2629], ["S", "18h", 0.1528, 0.8472, 0.0655]], "relaxed_in": "r²SCAN+rVV10", "starting_structure": "a calculated one from the Alexandria database"}, "values": {"band_gap_eV": 2.61, "gap_type": "direct", "valence_top_at": "Γ", "conduction_bottom_at": "Γ", "least_direct_gap_eV": 2.61}, "ground_state": {"method": "r²SCAN+rVV10", "program": "dft", "energy_above_hull_meV_per_atom": 24, "band_gap_eV": 0.46, "magnetic_order": "ferrimagnetic", "kind_of_order_is_decided_in_this_method": false}, "notes_on_the_results": {"notes": ["Both edges belong to the majority spin.", "The valence bands are as high at the zone-boundary point k = (0, 0, 1.5), to within 0.01 eV.", "The remaining notes are on the crystal's structure and ground state.", "The magnetic order is undecided, since the lowest states are too close to rank with confidence.", "The magnetic order is in doubt, since the runs that ranked the orders may have filled the orbitals differently."]}, "run_times": {"this_property": ["HSE06 single point with band energies (15 atoms, 16 k-points, bands at 3 k-points, spin-polarised): 9.2 min on 16 vCPUs (Intel Xeon)."]}}